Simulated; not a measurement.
{"formula": "LaEu4O5", "space_group": "I4/mmm", "property": "magnetic ground state among collinear orders", "method": {"name": "r²SCAN", "program": "dft", "known_error": "On compounds whose moments are Eu's in our tests, it told rightly whether a magnet has a net moment or is an antiferromagnet in 40 of 65, gave a net moment to 25 of the 51 antiferromagnets, and gave moments to all 6 that have no magnetic order. Its competing phases and elements may have used any of our builds. Put on one zero, their energies agreed within 0.13 meV per atom in nine of ten, but about one magnetic run in fifty ended in another state."}, "notes": ["The moments are spins alone, and a site's is that within a sphere whose radius is about 0.4 of its atom's shortest bond.", "A label such as Eu1 counts that element's sites, in the structure's order.", "r²SCAN puts Eu's filled 4f levels too high, which narrows the gap of a compound of divalent Eu or closes it, and its volume can be 5% too small.", "Without a U, r²SCAN can turn an insulating oxide or halide with moments into a metal.", "r²SCAN can choose the wrong magnetic order in a metal."], "caution": "Some of these results are doubtful; see the notes after them.", "values": {"magnetic_order": "antiferromagnetic", "kind_of_order_is_decided_in_this_method": false, "net_moment_μB_per_formula_unit": 0.0, "site_moments_μB": {"Eu1": [6.65, -6.65], "Eu2": [6.63, -6.63], "O2": [0.07, -0.07], "O3": [0.09, -0.09]}, "list_of_orders": [{"order": "the ground state's order (spins opposed in none of the Eu1–Eu2 pairs at 3.56 Å, none of the Eu1–Eu1 pairs at 3.57 Å, none of the Eu1–Eu2 pairs at 5.00 Å, none of the Eu1–Eu1 pairs at 5.07 Å and all of the Eu2–Eu2 pairs at 5.16 Å)", "energy_meV_per_magnetic_atom": -2.9}, {"order": "parallel spins", "energy_meV_per_magnetic_atom": 0}, {"order": "spins opposed in none of the Eu1–Eu2 pairs at 3.56 Å, all of the Eu1–Eu1 pairs at 3.57 Å, all of the Eu1–Eu2 pairs at 5.00 Å, none of the Eu1–Eu1 pairs at 5.07 Å and all of the Eu2–Eu2 pairs at 5.16 Å", "energy_meV_per_magnetic_atom": 5.4}, {"order": "spins opposed in half of the Eu1–Eu2 pairs at 3.56 Å, half of the Eu1–Eu1 pairs at 3.57 Å, all of the Eu1–Eu2 pairs at 5.00 Å, all of the Eu1–Eu1 pairs at 5.07 Å and all of the Eu2–Eu2 pairs at 5.16 Å", "energy_meV_per_magnetic_atom": 38}]}, "structure": {"cell": {"a": 3.585, "c": 25.32}, "sites": [["La", "2a", 0, 0, 0], ["Eu", "4e", 0, 0, 0.2005], ["Eu", "4e", 0, 0, 0.3981], ["O", "2b", 0, 0, 0.5], ["O", "4e", 0, 0, 0.1005], ["O", "4e", 0, 0, 0.2998]], "relaxed_in": "r²SCAN", "starting_structure": "a calculated one, made by putting other elements into a structure from the Materials Project or the Crystallography Open Database and relaxing it with the learned potential PET-OMat"}, "ground_state": {"method": "r²SCAN", "program": "dft", "energy_above_hull_meV_per_atom": 10}, "notes_on_the_results": {"notes": ["By their coarse meshes of k-points, the list's energies can be several meV off.", "The magnetic order is undecided, since the lowest states are too close to rank with confidence. One of them has a net moment of 27.9 μB per formula unit, and the values are for another. Spins are parallel out to 5.07 Å, and opposed in all of the Eu2–Eu2 pairs at 5.16 Å and in none of the Eu1–Eu2 pairs at 6.15 Å. The pairs that O bridges at over 140° are Eu–O–Eu at 5.00 Å (180°) and 5.07 Å (178 to 180°), all parallel; and Eu–O–Eu at 5.16 Å (180°), all opposed.", "This is the lowest state found from 19 collinear starts. The list's distances and energies, per Eu, are from rougher runs with fewer k-points, on the structure relaxed from parallel spins. With the full k-points, and relaxed only where that promised a gain, this state lies 1.4 meV per Eu below parallel spins. Relaxing this order promised next to no gain, so its structure is the one to which the parallel start relaxed. The list leaves out further states, from +6.1 up."]}}